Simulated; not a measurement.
{"material": "amorphous Ge₁₇Se₇₄Te₉", "nominal_atomic_percent": {"Ge": 17.0, "Se": 74.0, "Te": 9.0}, "how_its_cells_were_made": "A learned potential (a NEP) cooled 6 melts of about 100 atoms (starting temperature 1200 K) at 0.7 K/ps, under 0.3 GPa, and another, PET-MAD, annealed them. VASP, in r²SCAN+rVV10 without spin, then relaxed each glass's atoms and volume at 0 K. The melts were cooled under a load, which was chosen to bring six trial glasses near their measured densities. So fast a quench leaves more disorder than a real glass has, and the composition may really crystallise or unmix.", "cell": "Number 5 of 6. One cell's values scatter about the glass's.", "atoms_in_the_cell": {"Ge": 17, "Se": 74, "Te": 9}, "structure": {"method": "A learned potential's quench, last relaxed in r²SCAN+rVV10 by our DFT code.", "cubic_cell_side_angstrom": 14.604, "positions_angstrom": {"Ge": [[7.16, 7.22, 6.67], [2.4, 6.31, 11.54], [3.81, 3.27, 12.49], [5.83, 13.8, 2.6], [4.23, 10.59, 1.76], [10.49, 10.94, 5.51], [3.37, 4.42, 3.49], [13.67, 8.99, 1.09], [11.11, 2.03, 9.38], [6.87, 11.89, 14.31], [0.59, 2.82, 4.73], [11.76, 0.18, 0.18], [6.38, 4.42, 4.17], [12.38, 10.69, 8.52], [11.94, 3.66, 0.31], [14.31, 12.6, 6.09], [8.97, 4.52, 8.05]], "Se": [[4.48, 4.17, 5.59], [10.54, 1.67, 7.05], [7.99, 6.06, 4.74], [3.03, 4.56, 14.33], [13.7, 14.08, 1.41], [5.89, 9.48, 3.07], [6.83, 3.45, 7.95], [6.83, 14.14, 0.48], [14.49, 5.89, 8.78], [5.31, 7.44, 9.83], [0.68, 13.87, 14.21], [5.24, 4.93, 2.14], [13.67, 4.95, 12.07], [12.47, 7.26, 9.68], [0.29, 6.99, 12.41], [2.42, 4.08, 10.68], [11.57, 11.91, 3.58], [10.05, 0.07, 10.1], [8.23, 10.86, 1.38], [7.9, 11.93, 12.17], [1.63, 14.0, 5.79], [8.16, 6.0, 12.9], [13.6, 12.75, 8.4], [11.85, 10.14, 0.1], [3.07, 8.08, 10.07], [10.41, 0.91, 2.02], [9.01, 9.32, 4.58], [7.27, 12.94, 4.34], [1.99, 14.25, 9.58], [7.39, 3.88, 13.56], [3.93, 11.14, 8.66], [14.54, 12.36, 12.63], [5.3, 1.35, 3.54], [4.17, 0.43, 9.42], [6.05, 3.35, 11.71], [9.69, 12.48, 7.01], [2.73, 11.03, 5.15], [9.9, 3.15, 1.43], [13.96, 3.36, 1.58], [12.47, 9.76, 12.43], [6.75, 10.19, 11.03], [12.22, 1.92, 13.26], [10.23, 3.83, 6.14], [5.12, 6.41, 7.65], [0.97, 4.99, 5.66], [10.12, 4.07, 10.05], [10.78, 13.12, 13.43], [11.71, 5.42, 13.27], [3.9, 6.52, 13.37], [5.63, 12.67, 5.96], [2.22, 2.33, 3.07], [3.3, 1.02, 12.88], [4.82, 10.7, 14.06], [3.69, 9.13, 6.11], [12.62, 13.67, 4.72], [1.62, 6.0, 3.62], [14.23, 6.69, 0.81], [6.22, 11.46, 9.12], [8.84, 6.85, 8.3], [13.82, 9.18, 9.7], [13.46, 2.22, 9.72], [12.27, 9.63, 6.43], [3.67, 12.86, 2.44], [4.36, 8.01, 4.1], [0.4, 10.47, 5.36], [13.59, 3.93, 7.99], [12.74, 6.15, 2.61], [6.82, 7.69, 13.87], [2.4, 9.09, 1.99], [0.95, 10.27, 0.45], [0.65, 1.4, 6.65], [7.46, 2.3, 3.88], [7.31, 9.56, 6.23], [13.09, 2.58, 3.65]], "Te": [[12.12, 13.58, 11.3], [2.48, 11.95, 10.61], [10.45, 8.69, 11.29], [0.74, 1.62, 12.98], [4.78, 0.46, 6.86], [7.52, 1.0, 7.43], [9.06, 8.79, 0.15], [12.63, 8.62, 3.42], [9.89, 10.74, 9.27]]}}, "density": {"method": "The volume that VASP's r²SCAN+rVV10 gave after the learned potential's quench.", "known_error": "It was about 4% under the measured density in 32 chalcogenide glasses and films.", "g_per_cm3": 4.39}, "thermal_conductivity": {"method": "Calculated by the harmonic theory of Allen and Feldman, in r²SCAN+rVV10 without spin, by our plane-wave PAW DFT code. That relaxed the cell's atoms again at its volume, to 0.003 eV/Å, and found its force constants by perturbation theory, at 300 eV and Γ. They were interpolated to 4×4×4 wavevectors, with the long-ranged forces of the Born charges. A mode's diffusivity sums its couplings to the others by the heat flux, and we gave that sum's delta function a Gaussian's standard deviation of 0.36 meV, which is four spacings of the lower half of the modes. The modes have Bose–Einstein statistics, and the structure is frozen at every temperature. Anharmonicity, the long free paths of sound waves, any electrons' heat and a film's interfaces are left out.", "known_error": "It usually reads low, and it failed its check on changes. For about 35 chalcogenide glasses and films at room temperature, it gave a median of about 0.75 of the measured value, and 0.6 to 1.15 for eight in ten. Most bulk selenides read about 0.7, as did Ge₂Sb₂Te₅, the best-measured film, while one laboratory's films and two Te-rich glasses mostly read high. It followed the changes among bulk Ge–Ga–Se glasses, but among like tellurides it did worse than assuming none. Other temperatures are unchecked, and many such glasses soften or crystallise below 600 K.", "at_300_k_w_per_m_k": 0.134, "along_x_y_and_z_at_300_k_w_per_m_k": [0.136, 0.137, 0.128], "by_temperature_w_per_m_k": {"100 K": 0.123, "150 K": 0.129, "200 K": 0.132, "250 K": 0.133, "300 K": 0.134, "400 K": 0.134, "500 K": 0.135, "600 K": 0.135}}, "dielectric_response": {"method": "Perturbation theory in r²SCAN+rVV10 by our DFT code, on one shifted k-point, with the ions' part from the harmonic modes at Γ. One soft mode can dominate that part in a cell.", "known_error": "These weren't checked against measurements, and defect levels in a quenched cell's gap can inflate them. In 99 chalcogenide cells the electronic constant was a median 6% above that of a method in VASP, and the static one 9%.", "electronic_dielectric_constant": 8.34, "static_dielectric_constant": 12.7, "mean_born_charges_e": {"Ge": 2.47, "Se": -0.67, "Te": 0.81}}, "run_times": ["r²SCAN+rVV10 relaxation, perturbation theory with a field and Allen–Feldman sums in our DFT code (100 atoms): 873 s on 16 vCPUs (AMD EPYC)."]}